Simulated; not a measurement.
{"formula": "CH4N8O4", "space_group": "Pc", "property": "spin–orbit splittings at the band edges", "method": {"name": "r²SCAN with spin–orbit coupling", "program": "dft", "known_error": "In our tests on 11 semiconductors with no atom heavier than tellurium, r²SCAN's split-off energies were typically 5% under the measured ones (in Carrier and Wei, arXiv:cond-mat/0403409), while its gaps are usually too narrow, and its spin splittings have had only one test against measurement (Sakano et al., arXiv:1205.3005)."}, "notes": ["The bands, and so the gap, were made self-consistent with spin–orbit coupling, with no atom moved.", "Coordinates of k are in the reciprocal axes of the conventional cell.", "The remaining notes are on the crystal's structure and ground state.", "In a crystal of molecules, the gap in r²SCAN+rVV10 was typically 35 to 45% narrower than by G₀W₀ in our tests."], "values": {"r²SCAN_gap_without_the_coupling_eV": 3.09, "r²SCAN_gap_with_the_coupling_eV": 3.09, "valence_top_at": "zone-boundary point k = (0.5, 0.5, 0)", "conduction_bottom_at": "zone-boundary point k = (0.5, 0, 0)", "valence_spin_splitting_meV": 0, "valence_spin_splitting_coefficient_α_eV_Å": "under 0.05", "conduction_spin_splitting_meV": 0, "conduction_spin_splitting_coefficient_α_eV_Å": "under 0.05"}, "structure": {"cell": {"a": 4.507, "b": 9.402, "c": 8.915, "beta": 119.33}, "sites": [["C", "2a", 0.0002, 0.2215, 0.0004], ["H", "2a", 0.0944, 0.1989, 0.2624], ["H", "2a", 0.1575, 0.3688, 0.8872], ["H", "2a", 0.3044, 0.3913, 0.1081], ["H", "2a", 0.7535, 0.1334, 0.7462], ["O", "2a", 0.1074, 0.2334, 0.6802], ["O", "2a", 0.2627, 0.1877, 0.491], ["O", "2a", 0.3929, 0.4661, 0.3255], ["O", "2a", 0.7174, 0.4475, 0.601], ["N", "2a", 0.0737, 0.2501, 0.5364], ["N", "2a", 0.168, 0.3346, 0.9976], ["N", "2a", 0.6438, 0.4154, 0.454], ["N", "2a", 0.6733, 0.0299, 0.9266], ["N", "2a", 0.7773, 0.0514, 0.085], ["N", "2a", 0.8077, 0.132, 0.8713], ["N", "2a", 0.8288, 0.3277, 0.4075], ["N", "2a", 0.9798, 0.1678, 0.135]], "relaxed_in": "r²SCAN+rVV10", "starting_structure": "a measured one from the Crystallography Open Database"}, "ground_state": {"method": "r²SCAN+rVV10", "program": "dft", "energy_above_hull_meV_per_atom": 574, "magnetic_order": "none"}, "notes_on_the_results": {"notes": ["Without the coupling, neither edge is a threefold level that lies clear of the other bands, so no split-off energy is given.", "Spins at the valence edge: the band's two branches lie within 1 meV of each other. Near the zone-boundary point k = (0.5, 0.5, 0) they have no splitting that is linear in k, or one with a coefficient under 0.05 eV Å.", "Spins at the conduction edge: the band's two branches lie within 1 meV of each other. Near the zone-boundary point k = (0.5, 0, 0) they have no splitting that is linear in k, or one with a coefficient under 0.05 eV Å."]}, "run_times": {"this_property": ["r²SCAN single point (34 atoms, 36 k-points): 11 s on 4 vCPUs (AMD EPYC).", "r²SCAN single point (34 atoms, 120 k-points): 22 s on 16 vCPUs (Intel Xeon).", "r²SCAN single point with band energies, 3 runs (34 atoms, 36 k-points): from 12 s (bands at 92 k-points) to 22 s (bands at 15 k-points) on 16 vCPUs, summing to 56 s.", "r²SCAN+SOC single point with band energies (34 atoms, 36 k-points, with a search for the band edges over many further k-points): 1.9 min on 16 vCPUs (Intel Xeon).", "Together these used 52 vCPU-minutes."]}}